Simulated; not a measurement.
{"formula": "In2TeSe", "space_group": "I4_1/amd", "property": "Bader charges", "method": {"name": "r²SCAN+rVV10, with Bader's analysis of the density", "program": "our DFT code", "known_error": "In our tests on over 100 crystals, our DFT code's and VASP's mean charges of an element differed by 0.01 e in the median, and by about 0.3 e at most, in perchlorates, where our DFT code's match a calculation with all the electrons."}, "notes": ["A Bader charge is not an oxidation state: in a salt it's usually smaller, and in an alloy it also counts how the atoms share the space.", "Our own script averages the atoms' charges, and gives any maximum of the density on a bond between two like atoms of a non-metal or metalloid to those atoms.", "Electrons between the atoms, as in an electride, count as an atom's unless the density has a maximum there.", "The values leave out spin–orbit coupling."], "values": {"mean_charges_e": {"In": 0.77, "Te": -0.62, "Se": -0.91}, "mean_basin_volumes_Å3": {"In": 22.0, "Te": 35.0, "Se": 30.3}}, "structure": {"origin_choice": 2, "cell": {"a": 6.04, "c": 11.969}, "sites": [["In", "8e", 0, 0.25, 0.1353], ["Te", "4a", 0, 0.75, 0.125], ["Se", "4b", 0, 0.25, 0.375]], "relaxed_in": "r²SCAN+rVV10", "starting_structure": "a calculated one from the Alexandria database"}, "ground_state": {"method": "r²SCAN+rVV10", "program": "our DFT code", "energy_above_hull_meV_per_atom": 85, "magnetic_order": "none"}, "notes_on_the_results": {"notes": ["The remaining notes are on the crystal's structure and ground state.", "The crystal's relaxation began in space group Fddd with 8 atoms in the primitive cell, and ended within 0.03 Å of the higher symmetry of space group I4_1/amd."]}, "run_times": {"this_property": ["Our DFT code, r²SCAN+rVV10 single point with Bader charges (8 atoms, 432 k-points): 23 s on 4 vCPUs (AMD EPYC)."]}}